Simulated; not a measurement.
{"formula": "AlN", "space_group": "P6_3mc", "property": "point defect", "of": {"defect": "Hf on Al's site"}, "method": {"name": "r²SCAN supercell at one k-point, searched from several starting structures in PBEsol, relaxed in VASP, given its energies by single points in our DFT code, corrected for its size, and set against HSE06's band edges, with VASP's changes of energy in a larger supercell of 156 atoms", "program": "VASP 6.6.1 for the supercells' structures, with our DFT code for their energies, our DFT code for the band edges and the permittivity, and pydefect 0.10.1 for the correction", "known_error": "Twenty donors' levels were 0.15 eV from measured ones on average, but the seven deeper than 0.1 eV were 0.4 off and the worst 1.4; formation energies were 0.5 eV off for Schottky and Frenkel pairs, nearly all in halides, and a like calculation of neutral oxygen vacancies was 0.8 eV off; those tests had no larger supercell. All those tests but the oxygen vacancies' had VASP's energies for the supercells, and not our DFT code's. The cells weren't relaxed again in our DFT code, which would usually change the energies only slightly."}, "notes": ["Charges from +1 to −3 were calculated, in a supercell of 64 atoms whose images lie 9.6 Å apart. There, at one mean-value k-point, away from Γ, VASP relaxed 20 defect structures with PBEsol, and then, with r²SCAN, the best at each charge that the defect held. A relaxation stops, often at its first step in the second functional, once it is predicted to gain under 4 meV more in the first or 8 meV in the second, and that gain is counted. One that runs out of steps may have up to 50 meV left. The size correction (after Kumagai and Oba) uses a static permittivity of 7.7 to 9.1 by axis.", "Where Hf has a partly filled d or f shell, its levels are less sure, since r²SCAN misplaces such a shell.", "The remaining notes are on the crystal's structure and ground state.", "The gap in r²SCAN is typically 20 to 30% too narrow, by our tests."], "caution": "Some of these results are doubtful; see the notes after them.", "values": {"host_band_gap_eV": 5.6, "stable_charges": [1, 0], "further_charges_may_be_stable": true, "transition_levels": [{"charges": "+1/0", "above_valence_band_eV": null, "below_conduction_band_eV": null}], "formation_energy_with_fermi_level_at_valence_band_top_eV": {"+1": -1.67, "0": null, "-1": 9.09, "-2": 14.97}, "formation_energy_with_fermi_level_in_mid_gap_eV": 1.13, "growth_for_these_energies": {"favours_the_defect": "most", "chemical_potentials_from_elements_at_0_K_eV": {"Hf": -2.08, "Al": -1.51}, "in_equilibrium_with": ["solid HfN from OQMD"]}, "unpaired_electrons": {"+1": 0, "0": 1}}, "structure": {"cell": {"a": 3.107, "c": 4.979}, "sites": [["Al", "2b", "1/3", "2/3", 0], ["N", "2b", "1/3", "2/3", 0.3816]], "relaxed_in": "r²SCAN", "starting_structure": "a measured one from the Crystallography Open Database"}, "ground_state": {"method": "r²SCAN", "program": "our DFT code", "energy_above_hull_meV_per_atom": 0, "magnetic_order": "none"}, "notes_on_the_results": {"notes": ["Aligned by the mean electrostatic potential, HSE06's valence-band top lies 0.67 eV below r²SCAN's, and its conduction-band bottom 0.02 eV above r²SCAN's, whose gap is 4.91 eV with the supercell's settings. Unless it is said below, a deep level stays put while those edges move, so its depth changes by that edge's shift.", "The formation energies and levels are from single points in our DFT code with r²SCAN, at the same k-point, on the structures that VASP relaxed: the perfect cell's and the defect's at charges of +1, 0, −1, −2 and −3, and also as the trapped electron distorts it. The elements' energies are our DFT code's too, as the chemical potentials are. The structures, the spins, the orbitals that decide which states count, the changes in the larger supercell and the relaxation that follows a capture are VASP's. So are r²SCAN's own gap and band edges above.", "With r²SCAN, VASP also relaxed the states that are stable or nearly so in a larger supercell, of 156 atoms whose images lie 12.3 Å apart, and corrected them likewise. That changed their energies by −0.03 eV at +1, −0.02 eV at 0 with the electron trapped and −0.02 eV at 0 with the electron trapped in another way. The results include those changes, while the structures, the relaxation that follows a capture and any other state's energy are the first cell's. Counting from the valence-band top, the first cell alone gave (+1/0) at 4.54 eV. Not all of that is settled.", "It isn't known whether the defect can turn negative.", "At a charge of +1, it has 4 N at 2.01 to 2.04 Å, where Al had 4 N at 1.89 Å. At a charge of 0 the defect has the localised electron. 78% of its orbital is on one Hf. The Hf's 5 bonds to N, of 2.01 to 2.94 Å, change by between −0.15 and +0.15 Å.", "The following capture's numbers are only for information, and aren't settled, since the energy of one of its two charges isn't. At a charge of 0 the defect can capture a hole from the valence-band top, which frees 4.55 eV. The atoms then move, by 2.1 amu^½ Å in mass-weighted distance, and give 0.76 eV to phonons, so the emission peaks at 3.78 eV. Of that relaxation, 0.26 eV is the correction for the cell's size, mostly for the ions' polarisation beyond it. The motion and its forces are only those within the cell. By the forces that set off that motion, the phonons' mean energy is 80 meV, and so the Huang–Rhys factor is 9.5. That makes the band 0.58 eV wide at half its height in the cold, and 0.61 eV at 300 K. The two states' parabolas cross 4.7 eV up, which is the classical barrier to capture without light. Any error in HSE06's gap passes into these energies.", "At a charge of 0 the electron settles deeply on Hf, whose empty d levels r²SCAN may put far too low, so that charge's energy and levels aren't settled.", "These numbers aren't settled, and are only for information. With the Fermi level at the valence-band top, the formation energy came out at 2.88 eV at a charge of 0. A localised carrier's energy is from an orbital of the distorted cell without it, and moves with its band edge from r²SCAN to HSE06. Counted from the valence-band top, the runs put the level (+1/0) at 4.55 eV.", "With the Fermi level at the valence-band top, the formation energy is 21.51 eV at a charge of −3. By these runs that charge is never stable, and in a larger cell the defect may not keep it.", "N₂ is taken as no richer than at 1000 K and 1 bar, and all else is at 0 K. With the Fermi level less than 1.67 eV above the valence-band top its energy is below zero, so it would form until it had pushed the Fermi level back.", "Only the nearest neighbours are listed, so longer bonds may be left out. HSE06 often makes so wide a gap too narrow, by a few tenths of an eV or, in the widest, by over 2 eV, so levels may lie further from one edge or both than is given, and one just inside the true gap may be missed. The edges' error also passes into the formation energies of charged states, and of those with a shallow or localised carrier.", "The remaining notes are on the crystal's structure and ground state.", "Only estimates put some other structures of this formula higher, so one may still be lower. They rest partly on a stored DFT result in our DFT code's r²SCAN, and partly on structures that a learned potential relaxed, and DFT didn't."]}, "run_times": {"this_property": ["Our DFT code, r²SCAN single point, 8 runs: from 4 s (4 atoms, 320 k-points) to 29 s (64 atoms, 1 k-point, spin-polarised, charged cell) on 4 vCPUs, summing to 2.5 min.", "Our DFT code, HSE06 single point (4 atoms, 144 k-points): 3 s on 16 vCPUs (AMD EPYC).", "Our DFT code, r²SCAN single point with band energies, 2 runs (4 atoms, 600 k-points): 4 s (bands at 4 k-points) and 6 s (bands at 26 k-points) on 4 vCPUs.", "Our DFT code, r²SCAN DFPT Γ-point phonons, permittivity and Born charges with their ground state (4 atoms, 320 k-points, 320-point k-mesh for the density and further k-points of its own for the field's response): 8 s on 4 vCPUs (Intel Xeon).", "pydefect, finite-size charge corrections, 33 runs: 2 to 3 s each on 4 vCPUs, summing to 72 s.", "Its runs, timed or not, include those on the perfect crystal, and any on an element, but not those behind its hull of competing phases."]}}